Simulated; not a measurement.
{"material": "amorphous SiO₂/largely crystalline HfO₂ with an oxide layer of 75% Ti and 25% Hg", "family": "dipole layers between amorphous silica and largely crystalline hafnia", "design": {"dopant": "Ti", "codopant": "Hg", "share": 25}, "added_cations_1e14_per_cm2": {"Hg": 1.81, "Ti": 5.44}, "method": "Learned potentials made this structure. NEP89 quenched the two films, and PET-MAD relaxed them, and then, with every mass set to 25 u, melted the middle of the stack at 5000 K, held it at 3200 K for 4.5 ps, cooled it to 1400 K in 9 ps and then to 100 K, and relaxed it. r²SCAN at 500 eV (PAW, Γ point, dipole correction) then relaxed it for up to 12 steps, towards 0.12 eV/Å. Atoms tagged 0 stayed where the potentials put them, and those tagged 2 moved as one body. The undoped stacks' and crystalline oxides' values were calculated beforehand in the DFT code, with the same PAW files. A threshold shift is the vacuum step of a blank, which is the same stack with a layer of HfO₂, less this stack's.", "check_against_measurements": "This method missed its check: for six elements, differences between mean shifts were 0.32 V off, where 0.25 was allowed and predicting no change gives 0.44. That supports a large change's direction, and not its size. The other quantities are unchecked. No measured shift was compared for Hg. Measured with Ti alone, in other stacks: about +0.25 V for 1 nm of its oxide (Maeng et al., Applied Physics Letters 96, 082905, 2010).", "limits": "There is no silicon channel, gate metal or fixed charge, and the layer was put at the interface by hand. The potentials have no explicit long-range electrostatics. PET-MAD's energies favour large dipoles more than r²SCAN's do, so it probably exaggerates differences between layers. The slab's free faces can set its gap. The melt's height is fixed by an assumed volume for each oxide, which the added thickness mostly repeats.", "note": "This is one small glass. Its step scatters from glass to glass by 0.6 to 1.2 V, depending on the layer, so only the mean of many is a prediction. A state's shares are as the DFT code divides it among the atoms, and another division would give other shares.", "zero_of_the_shifts": "The blank only adds HfO₂ to HfO₂, which should shift nothing, yet its vacuum step lies 0.26 ± 0.05 V from that of the stack with no layer, for an unknown cause. So the zero of these shifts is unsure by about that much, and those from the blank were mostly more negative than the measured ones.", "threshold_shift_of_all_cells_V": {"mean": -0.39, "standard_error": 0.068, "cells": 112, "mean_from_the_stack_with_no_layer": -0.12}, "left_out_of_the_mean_because": "the gap was under 0.2 eV", "r2SCAN": {"vacuum_step_hafnia_less_silica_eV": -1.461, "slab_gap_eV": 0.02, "highest_filled_state_shares": {"Si": 0.0, "O": 0.95, "Hf": 0.03, "Hg": 0.01, "Ti": 0.0}, "lowest_empty_state_shares": {"Si": 0.0, "O": 0.94, "Hf": 0.03, "Hg": 0.02, "Ti": 0.0}, "threshold_shift_V": -0.139, "largest_force_left_eV_per_angstrom": 0.094, "dopants": {"Hg": {"effective_coordination_number": 1.11, "oxygen_bond_angstrom": 2.178, "share_of_its_oxygens_on_Si": 1.0, "share_of_its_oxygens_on_Hf": 0.0}, "Ti": {"effective_coordination_number": 4.58, "oxygen_bond_angstrom": 1.876, "share_of_its_oxygens_on_Si": 0.2, "share_of_its_oxygens_on_Hf": 0.68}}, "Si_O_Si_bridges": 41, "oxygens_on_one_Si": 14, "O_O_bonds": 0}, "structure_from_the_learned_potentials": {"cell_angstrom": [10.5, 10.5, 29.0], "elements": "Si Si Si Si O Si O O O O O O O O Si O Si O O O O Si Si O Si O Si Si O Si O Si O O Si O O Si Si O Si O O O Si O Si O O O O O O O O Si O O O Si O O O O O O Si O O O Si O O O O Hf Hf Hf O O Hf O Hf O Hf O O Hf O O Hf Hf O O Hf Hf O O Hf Hf O O O O Hf O O Hf O Hf O O Hf O O O O O O O Hf O O O O Hf Hf O O O O O Hf Hf O O O O O O O O Hf Hf Hg Ti O Hg Ti O O O O O O Ti Ti O O O Ti Ti O O O O", "tags": "1011010101001010100110011001000000101001000111001101111100101101010111101222222221111221111221211111112211122121212122121112112122111222121222221111111111111111111111", "positions_angstrom": [[4.721, 7.18, 18.061], [0.029, 0.477, 6.309], [3.884, 0.514, 11.614], [1.275, 0.856, 9.931], [0.359, 4.674, 5.67], [7.158, 2.894, 11.115], [9.82, 3.483, 7.692], [7.744, 1.436, 11.488], [0.684, 6.24, 7.88], [3.24, 6.444, 18.054], [0.181, 1.954, 5.658], [3.672, 9.9, 7.962], [10.489, 7.047, 10.385], [10.15, 7.222, 5.681], [4.68, 3.864, 9.592], [7.643, 7.976, 5.759], [10.414, 5.878, 9.251], [6.54, 6.491, 7.557], [8.519, 3.264, 5.389], [4.79, 0.013, 10.3], [1.603, 8.2, 12.289], [5.299, 6.483, 8.569], [2.772, 0.63, 7.36], [3.034, 7.193, 14.75], [9.319, 1.233, 11.931], [7.267, 3.893, 7.612], [9.726, 9.904, 8.83], [4.2, 6.425, 13.893], [4.418, 3.445, 8.061], [9.18, 8.419, 6.186], [9.658, 9.838, 5.51], [4.358, 3.107, 6.49], [4.987, 6.878, 5.478], [2.139, 1.494, 8.588], [1.842, 4.352, 10.972], [1.559, 10.446, 6.518], [3.804, 9.678, 12.547], [0.732, 6.16, 6.25], [6.57, 6.749, 5.969], [5.336, 8.06, 9.085], [3.713, 6.039, 6.141], [9.44, 8.628, 7.805], [3.912, 6.239, 7.745], [5.705, 2.895, 10.377], [4.259, 9.266, 9.36], [3.879, 4.829, 13.83], [8.556, 4.02, 8.566], [9.779, 0.637, 7.754], [4.22, 1.813, 12.473], [1.678, 3.355, 12.202], [2.232, 6.563, 5.748], [10.443, 1.478, 10.727], [5.404, 5.346, 9.694], [9.403, 2.331, 13.168], [8.238, 3.382, 9.989], [0.767, 6.884, 11.84], [7.074, 5.351, 5.318], [8.817, 5.601, 8.889], [3.998, 2.011, 15.201], [9.993, 3.36, 6.081], [0.606, 4.525, 9.898], [2.377, 0.73, 11.062], [3.708, 4.437, 5.793], [0.738, 9.901, 9.432], [3.584, 1.677, 6.401], [1.975, 5.847, 11.559], [7.146, 3.866, 5.987], [3.23, 3.948, 10.246], [3.17, 8.474, 10.269], [8.588, 9.909, 9.937], [3.182, 8.325, 11.893], [5.812, 2.971, 5.757], [10.161, 2.844, 19.221], [0.805, 6.709, 23.629], [7.809, 6.709, 23.622], [4.308, 0.09, 22.151], [6.058, 2.755, 23.252], [7.808, 0.092, 22.153], [6.058, 4.225, 21.859], [9.56, 6.754, 21.666], [9.557, 2.754, 23.258], [9.073, 0.758, 18.2], [5.201, 2.09, 16.752], [6.366, 0.641, 17.591], [3.068, 3.031, 13.625], [6.059, 6.753, 21.666], [9.558, 4.226, 21.868], [6.685, 7.986, 15.694], [0.54, 6.503, 15.841], [2.506, 2.761, 19.378], [10.465, 3.468, 17.423], [7.808, 5.34, 22.148], [7.804, 3.902, 23.679], [1.154, 5.606, 19.76], [0.808, 5.342, 22.154], [0.046, 9.832, 18.031], [0.118, 8.399, 14.442], [7.775, 5.54, 19.915], [2.756, 4.638, 19.171], [2.63, 0.898, 19.258], [4.122, 7.108, 12.396], [7.31, 8.587, 17.995], [2.554, 1.506, 21.669], [2.557, 9.478, 21.868], [8.074, 0.857, 16.449], [7.414, 2.828, 19.402], [0.908, 10.384, 19.796], [0.806, 0.092, 22.154], [6.06, 1.502, 21.668], [6.163, 4.444, 19.415], [2.554, 6.757, 21.67], [1.204, 1.018, 17.445], [4.308, 5.341, 22.15], [2.256, 10.013, 15.1], [4.31, 6.707, 23.624], [9.663, 5.269, 17.781], [9.557, 9.477, 21.862], [4.309, 3.9, 23.677], [4.388, 0.219, 19.969], [6.059, 9.475, 21.862], [6.11, 9.812, 19.205], [7.733, 0.1, 20.113], [8.811, 4.854, 14.576], [0.807, 1.46, 23.629], [1.506, 8.517, 17.222], [8.199, 6.77, 18.329], [2.558, 2.754, 23.254], [4.437, 5.107, 20.113], [7.806, 9.151, 23.679], [0.805, 9.152, 23.68], [9.941, 7.856, 18.538], [3.669, 0.936, 17.445], [0.925, 6.521, 17.884], [2.556, 8.005, 23.256], [4.308, 9.149, 23.678], [0.808, 3.902, 23.682], [7.345, 9.892, 15.164], [7.808, 1.46, 23.628], [4.934, 8.188, 19.295], [4.307, 1.458, 23.623], [2.558, 4.227, 21.865], [9.557, 1.506, 21.672], [6.058, 8.003, 23.252], [9.557, 8.004, 23.252], [7.258, 5.969, 11.985], [2.372, 1.105, 15.937], [8.191, 6.809, 16.271], [7.856, 8.19, 10.847], [8.788, 1.801, 19.779], [1.608, 2.401, 14.921], [8.241, 7.854, 14.034], [9.275, 2.561, 15.997], [9.682, 10.133, 16.03], [7.181, 3.82, 12.476], [9.414, 10.303, 12.708], [9.129, 9.445, 14.293], [8.331, 3.198, 14.352], [6.887, 2.307, 15.437], [6.031, 6.097, 18.092], [5.002, 3.58, 17.962], [9.595, 6.576, 14.69], [1.74, 8.286, 15.364], [4.96, 8.035, 16.694], [10.235, 6.325, 12.928], [1.661, 4.485, 17.384], [5.694, 6.754, 14.42]]}, "structure_after_r2SCAN": {"cell_angstrom": [10.5, 10.5, 29.0], "elements": "Si Si Si Si O Si O O O O O O O O Si O Si O O O O Si Si O Si O Si Si O Si O Si O O Si O O Si Si O Si O O O Si O Si O O O O O O O O Si O O O Si O O O O O O Si O O O Si O O O O Hf Hf Hf O O Hf O Hf O Hf O O Hf O O Hf Hf O O Hf Hf O O Hf Hf O O O O Hf O O Hf O Hf O O Hf O O O O O O O Hf O O O O Hf Hf O O O O O Hf Hf O O O O O O O O Hf Hf Hg Ti O Hg Ti O O O O O O Ti Ti O O O Ti Ti O O O O", "tags": "1011010101001010100110011001000000101001000111001101111100101101010111101222222221111221111221211111112211122121212122121112112122111222121222221111111111111111111111", "positions_angstrom": [[5.065, 7.203, 17.924], [0.029, 0.477, 6.309], [3.901, 0.557, 11.565], [1.298, 0.838, 9.898], [0.359, 4.674, 5.67], [7.193, 2.864, 11.089], [9.82, 3.483, 7.692], [7.775, 1.405, 11.467], [0.684, 6.24, 7.88], [3.581, 6.5, 17.944], [0.181, 1.954, 5.658], [3.672, 9.9, 7.962], [10.567, 7.096, 10.335], [10.15, 7.222, 5.681], [4.689, 3.849, 9.588], [7.643, 7.976, 5.759], [10.417, 5.886, 9.243], [6.54, 6.491, 7.557], [8.519, 3.264, 5.389], [4.801, 0.076, 10.241], [1.78, 8.17, 12.295], [5.299, 6.483, 8.569], [2.772, 0.63, 7.36], [3.303, 7.272, 14.66], [9.377, 1.214, 11.812], [7.267, 3.893, 7.612], [9.726, 9.904, 8.83], [4.42, 6.463, 13.795], [4.418, 3.445, 8.061], [9.18, 8.419, 6.186], [9.658, 9.838, 5.51], [4.358, 3.107, 6.49], [4.987, 6.878, 5.478], [2.139, 1.494, 8.588], [1.875, 4.364, 10.933], [1.559, 10.446, 6.518], [3.94, 9.71, 12.493], [0.732, 6.16, 6.25], [6.57, 6.749, 5.969], [5.37, 8.072, 9.072], [3.713, 6.039, 6.141], [9.44, 8.628, 7.805], [3.912, 6.239, 7.745], [5.739, 2.902, 10.374], [4.305, 9.291, 9.33], [4.05, 4.88, 13.732], [8.556, 4.02, 8.566], [9.779, 0.637, 7.754], [4.176, 1.892, 12.398], [1.69, 3.48, 12.255], [2.232, 6.563, 5.748], [10.47, 1.524, 10.617], [5.374, 5.347, 9.702], [9.544, 2.301, 13.043], [8.273, 3.367, 9.988], [0.936, 6.898, 11.724], [7.074, 5.351, 5.318], [8.817, 5.601, 8.889], [4.156, 2.046, 15.019], [9.993, 3.36, 6.081], [0.593, 4.54, 9.923], [2.365, 0.692, 11.066], [3.708, 4.437, 5.793], [0.738, 9.881, 9.434], [3.584, 1.677, 6.401], [2.156, 5.898, 11.363], [7.146, 3.866, 5.987], [3.23, 3.83, 10.237], [3.222, 8.501, 10.243], [8.579, 9.936, 9.931], [3.343, 8.343, 11.851], [5.812, 2.971, 5.757], [10.597, 2.828, 18.724], [1.198, 6.736, 23.353], [8.201, 6.735, 23.346], [4.701, 0.117, 21.875], [6.45, 2.781, 22.976], [8.2, 0.118, 21.877], [6.45, 4.252, 21.583], [9.952, 6.78, 21.39], [9.949, 2.781, 22.982], [9.405, 0.726, 17.977], [5.479, 2.056, 16.489], [6.68, 0.679, 17.41], [3.124, 3.157, 13.593], [6.452, 6.779, 21.39], [9.951, 4.252, 21.592], [6.98, 7.98, 15.557], [0.845, 6.431, 15.632], [2.938, 2.722, 19.068], [10.923, 3.485, 16.914], [8.201, 5.366, 21.873], [8.196, 3.929, 23.403], [1.483, 5.612, 19.609], [1.201, 5.368, 21.878], [0.331, 9.798, 17.842], [0.283, 8.342, 14.302], [8.124, 5.558, 19.685], [3.086, 4.627, 18.991], [2.974, 0.852, 19.017], [4.336, 7.143, 12.304], [7.685, 8.59, 17.79], [2.947, 1.532, 21.393], [2.949, 9.505, 21.592], [8.383, 0.87, 16.257], [7.863, 2.875, 19.181], [1.225, 10.4, 19.621], [1.198, 0.119, 21.878], [6.452, 1.529, 21.393], [6.523, 4.427, 19.115], [2.946, 6.783, 21.395], [1.545, 0.893, 17.306], [4.7, 5.367, 21.874], [2.394, 10.114, 14.835], [4.702, 6.734, 23.348], [10.062, 5.258, 17.537], [9.949, 9.503, 21.587], [4.701, 3.926, 23.401], [4.759, 0.212, 19.725], [6.451, 9.501, 21.586], [6.51, 9.836, 18.972], [8.104, 0.148, 19.867], [9.0, 4.84, 14.452], [1.2, 1.486, 23.353], [1.798, 8.524, 16.966], [8.625, 6.763, 18.115], [2.95, 2.78, 22.978], [4.82, 5.081, 19.863], [8.199, 9.177, 23.403], [1.197, 9.178, 23.404], [10.32, 7.832, 18.377], [3.991, 0.836, 17.197], [1.326, 6.538, 17.63], [2.949, 8.031, 22.98], [4.701, 9.176, 23.402], [1.2, 3.929, 23.406], [7.59, 9.882, 15.013], [8.2, 1.486, 23.352], [5.345, 8.162, 19.198], [4.699, 1.484, 23.347], [2.95, 4.253, 21.589], [9.95, 1.532, 21.396], [6.451, 8.029, 22.976], [9.949, 8.03, 22.976], [7.349, 5.947, 11.922], [2.637, 1.101, 15.812], [8.512, 6.815, 16.099], [7.884, 8.18, 10.776], [9.268, 1.868, 19.481], [1.752, 2.659, 15.184], [8.428, 7.809, 13.866], [9.454, 2.574, 15.814], [9.941, 10.098, 15.849], [7.272, 3.778, 12.462], [9.564, 10.276, 12.552], [9.31, 9.409, 14.126], [8.436, 3.212, 14.141], [7.085, 2.254, 15.202], [6.37, 6.124, 17.868], [5.403, 3.567, 17.682], [9.834, 6.53, 14.536], [1.949, 8.362, 15.11], [5.261, 8.149, 16.611], [10.452, 6.246, 12.801], [2.09, 4.588, 17.208], [5.912, 6.738, 14.357]]}, "run_times": ["melt and quench of 2 cells with the learned potential PET-MAD, 64 runs (166 atoms): 3,304 to 5,383 s each on 4 vCPUs (AMD EPYC, Intel Xeon).", "r²SCAN relaxation, 123 runs (166 atoms): 114 to 1,283 s each on 16 vCPUs (AMD EPYC, Intel Xeon).", "HSE06 single point, 4 runs (166 atoms): 434 to 530 s each on 16 vCPUs (AMD EPYC)."]}